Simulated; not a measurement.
{"formula": "V3MnRu4", "space_group": "Pmmm", "property": "magnetic ground state among collinear orders", "method": {"name": "r²SCAN", "program": "dft", "known_error": "On metals of V to Ni other than oxides and halides in our tests, it told rightly whether a magnet has a net moment or is an antiferromagnet in 82 of 96, made strong magnets' net moments 14% too large on average, and gave moments to 13 of 22 that have no magnetic order. Its competing phases and elements may have used any of our builds. Put on one zero, their energies agreed within 0.13 meV per atom in nine of ten, but about one magnetic run in fifty ended in another state."}, "notes": ["The moments are spins alone, and a site's is that within a sphere whose radius is about 0.4 of its atom's shortest bond.", "Plain r²SCAN's moments in the antiferromagnetic metals that we tested were about right where the measured ones are large, but 1 to 2 μB too high where those are about 2 μB or less. Plain r²SCAN also gives moments, small or large, to many metals that have no magnetic order."], "caution": "Some of these results are doubtful; see the notes after them.", "structure": {"cell": {"a": 2.987, "b": 4.26, "c": 8.445}, "sites": [["V", "1a", 0, 0, 0], ["V", "2r", 0, 0.5, 0.2591], ["Mn", "1c", 0, 0, 0.5], ["Ru", "1f", 0.5, 0.5, 0], ["Ru", "1h", 0.5, 0.5, 0.5], ["Ru", "2s", 0.5, 0, 0.2373]], "relaxed_in": "r²SCAN", "starting_structure": "a calculated one from the Alexandria database"}, "values": {"magnetic_order": "antiferromagnetic", "kind_of_order_is_decided_in_this_method": true, "net_moment_μB_per_formula_unit": 0.0, "site_moments_μB": {"Mn": [3.75, -3.75]}, "list_of_orders": [{"order": "parallel spins", "energy_meV_per_magnetic_atom": 0}, {"order": "spins opposed in none of the Mn–Mn pairs at 3.01 Å, none at 4.24 Å and all at 8.44 Å", "energy_meV_per_magnetic_atom": 3.5}, {"order": "the ground state's order (spins opposed in all of the Mn–Mn pairs at 3.01 Å, all at 4.24 Å and all at 8.44 Å)", "energy_meV_per_magnetic_atom": 16.2}, {"order": "spins opposed in all of the Mn–Mn pairs at 3.01 Å, all at 4.24 Å and half at 8.44 Å", "energy_meV_per_magnetic_atom": 29}]}, "ground_state": {"method": "r²SCAN", "program": "dft", "energy_above_hull_meV_per_atom": 26}, "notes_on_the_results": {"notes": ["By their coarse meshes of k-points, the list's energies can be several meV off.", "The crystal lies 26 meV per atom above another structure of this formula, one built by analogy with a form of V₃Ru₄Si, in space group R-3m.", "Spins are opposed in all of the Mn–Mn pairs at 2.99 Å and in all at 4.26 Å. The spins form alternating (111) layers, 2.3 Å apart.", "This is the lowest state found from 12 collinear starts. The list's distances and energies, per Mn, are from rougher runs with fewer k-points, on the structure relaxed from parallel spins. With the two compared states relaxed and with the full k-points, this state lies 5.4 meV per Mn below parallel spins. The list leaves out further states, from +42 up."]}}